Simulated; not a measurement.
{"formula": "RbSbSe2", "space_group": "P-1", "property": "orbital make-up of the electronic states", "method": {"name": "r²SCAN+rVV10, with Löwdin's projections of the states", "program": "our DFT code", "known_error": "In our tests on 61 crystals, our DFT code and VASP agreed within 0.05 eV on a centre and 1 point on a share nine times in ten, but another choice of orbitals often changes a share by 10 to 60% of itself, and typically moves a centre by 0.1 eV, or by 0.3 for an early metal's d and 0.7 for a metal's p."}, "notes": ["Our DFT code projects the states on free atoms' orbitals, made orthogonal by Löwdin's method, and our own script averages over energy, so counts and shares are approximate.", "A shell's centre is the mean energy of the middle 80% of its filled states, over all its element's atoms, and its marks are the means around their 10% and 90% points. Its count includes its share of the bonds, so a formally empty shell has one too.", "Energies are from the valence-band top, and states are counted down to −17 eV. A shell may have gaps between its marks, so its centre is a mean and needn't be a level. Weight in a distant band can pull a mark far out, and the centre too.", "The shares of the highest filled and the lowest empty state are means over any states that are degenerate with them. Those within 0.3 eV can differ, since a flatter band nearby can outweigh that state.", "The rest of the states lies in shells that aren't named, such as most elements' outer s, or in no orbital, as between the atoms. Most metals' empty p shells aren't projected on, so their neighbours' counts and shares take in part of that weight.", "These states are calculated without spin–orbit coupling, which would split Rb 4p, Sb 5p and Se 4p.", "The remaining notes are on the crystal's structure and ground state.", "The gap in r²SCAN+rVV10 is typically 20 to 30% too narrow, by our tests."], "values": {"filled_shells": {"Rb 4p": {"electrons_per_atom": 6.0, "centre_eV": -10.41, "lower_mark_eV": -10.5, "upper_mark_eV": -10.3}, "Sb 5s": {"electrons_per_atom": 1.8, "centre_eV": -8.33, "lower_mark_eV": -13.1, "upper_mark_eV": -2.3}, "Sb 5p": {"electrons_per_atom": 2.6, "centre_eV": null, "lower_mark_eV": null, "upper_mark_eV": -1.2}, "Se 4p": {"electrons_per_atom": 4.7, "centre_eV": -1.69, "lower_mark_eV": -4.5, "upper_mark_eV": -0.3}}, "shares_within_0.3_eV_of_the_valence_band_top_percent": {"Se 4p": 82, "Sb 5s": 8, "Sb 5p": 8, "the rest": 3}, "shares_within_0.3_eV_of_the_conduction_band_bottom_percent": {"Sb 5p": 50, "Se 4p": 30, "Sb 5s": 5, "the rest": 15}, "shares_of_the_highest_filled_state_percent": {"Se 4p": 80, "Sb 5p": 10, "Sb 5s": 8, "the rest": 2}, "shares_of_the_lowest_empty_state_percent": {"Sb 5p": 52, "Se 4p": 28, "Sb 5s": 5, "the rest": 15}}, "structure": {"cell": {"a": 6.632, "b": 6.69, "c": 12.632, "alpha": 101.14, "beta": 99.34, "gamma": 104.26}, "sites": [["Rb", "2i", 0.173, 0.4386, 0.348], ["Rb", "2i", 0.2152, 0.8919, 0.0784], ["Sb", "2i", 0.2787, 0.9845, 0.5845], ["Sb", "2i", 0.3003, 0.4121, 0.8478], ["Se", "2i", 0.2523, 0.0107, 0.818], ["Se", "2i", 0.2846, 0.3795, 0.6231], ["Se", "2i", 0.2979, 0.4218, 0.0925], ["Se", "2i", 0.3225, 0.9815, 0.3646]], "relaxed_in": "r²SCAN+rVV10", "starting_structure": "a calculated one from the Open Quantum Materials Database"}, "ground_state": {"method": "r²SCAN+rVV10", "program": "our DFT code", "energy_above_hull_meV_per_atom": 0, "magnetic_order": "none"}, "notes_on_the_results": {"notes": ["Part of Sb 5p lies far down, among the s bands, which pull its lower mark down to −10.0 eV, and can pull its centre too, which comes out at −3.37 eV, so neither is given as a value.", "The highest energy at which Rb 4p holds most of the states is −10.21 eV, and the next band begins 1.20 eV above that."]}, "run_times": {"this_property": ["Our DFT code, r²SCAN+rVV10 single point with density of states (16 atoms, 48 k-points, 405-point k-mesh for the density of states): 2.0 min on 16 vCPUs (AMD EPYC)."]}}